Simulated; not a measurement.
{"material": "amorphous SiO₂/largely crystalline HfO₂ with an oxide layer of 50% Mo and 50% Pr", "family": "dipole layers between amorphous silica and largely crystalline hafnia", "design": {"dopant": "Pr", "codopant": "Mo", "share": 50}, "added_cations_1e14_per_cm2": {"Mo": 3.63, "Pr": 3.63}, "method": "Learned potentials made this structure. NEP89 quenched the two films, and PET-MAD relaxed them, and then, with every mass set to 25 u, melted the middle of the stack at 5000 K, held it at 3200 K for 4.5 ps, cooled it to 1400 K in 9 ps and then to 100 K, and relaxed it. r²SCAN in our DFT code at 500 eV (PAW, Γ point, dipole correction) then relaxed it for up to 12 steps, towards 0.12 eV/Å. Atoms tagged 0 stayed where the potentials put them, and those tagged 2 moved as one body. The undoped stacks' and crystalline oxides' values were calculated beforehand in our DFT code, with the same PAW files. A threshold shift is the vacuum step of a blank, which is the same stack with a layer of HfO₂, less this stack's. The learned potential is poor for open 4f shells, so it melted La in place of Pr, and only the DFT relaxation tells the two apart. There Pr is trivalent, with its 4f electrons held in the core, so their levels are left out of the gap.", "check_against_measurements": "This method missed its check: for six elements, differences between mean shifts were 0.32 V off, where 0.25 was allowed and predicting no change gives 0.44. That supports a large change's direction, and not its size. The other quantities are unchecked. No measured shift was compared for Mo. No measured shift was compared for Pr.", "limits": "There is no silicon channel, gate metal or fixed charge, and the layer was put at the interface by hand. The potentials have no explicit long-range electrostatics. PET-MAD's energies favour large dipoles more than r²SCAN's do, so it probably exaggerates differences between layers. The slab's free faces can set its gap. The melt's height is fixed by an assumed volume for each oxide, which the added thickness mostly repeats.", "note": "This is one small glass. Its step scatters from glass to glass by 0.6 to 1.2 V, depending on the layer, so only the mean of many is a prediction. A state's shares are as our DFT code divides it among the atoms, and another division would give other shares.", "caution": "Some of these results are doubtful; see the notes after them.", "zero_of_the_shifts": "The blank only adds HfO₂ to HfO₂, which should shift nothing, yet its vacuum step lies 0.26 ± 0.05 V from that of the stack with no layer, for an unknown cause. So the zero of these shifts is unsure by about that much, and those from the blank were mostly more negative than the measured ones.", "threshold_shift_of_all_cells_V": {"mean": -0.447, "standard_error": 0.077, "cells": 127, "mean_from_the_stack_with_no_layer": -0.185}, "r2SCAN": {"vacuum_step_hafnia_less_silica_eV": 0.473, "slab_gap_eV": 2.133, "highest_filled_state_shares": {"O": 0.95, "Si": 0.0, "Hf": 0.04, "Pr": 0.0, "Mo": 0.0}, "lowest_empty_state_shares": {"O": 0.38, "Si": 0.01, "Hf": 0.02, "Pr": 0.01, "Mo": 0.59}, "threshold_shift_V": -2.133, "largest_force_left_eV_per_angstrom": 0.223, "dopants": {"Mo": {"effective_coordination_number": 4.04, "oxygen_bond_angstrom": 1.79, "share_of_its_oxygens_on_Si": 0.12, "share_of_its_oxygens_on_Hf": 0.31}, "Pr": {"effective_coordination_number": 5.72, "oxygen_bond_angstrom": 2.432, "share_of_its_oxygens_on_Si": 0.36, "share_of_its_oxygens_on_Hf": 0.45}}, "Si_O_Si_bridges": 43, "oxygens_on_one_Si": 9, "O_O_bonds": 0}, "structure_from_the_learned_potentials": {"cell_angstrom": [10.5, 10.5, 30.0], "elements": "O O O O O O Si O O O O Si O Si O O O O O O Si Si O O O Si O O Si Si O O Si O O O Si Si O O O Si O Si O Si O O O O O Si Si Si O O Si Si O Si O Si O Si O O O Si O O O Si O Hf Hf O O Hf O Hf Hf O O Hf O O Hf O O O O O Hf Hf Hf O O O O O O Hf O Hf O O O Hf O Hf O Hf Hf Hf O O Hf O O O O O O Hf O O O O O O O O Hf O O O Hf Hf O O Hf Hf O O O O O O O O Pr Mo O O O O Pr Mo Pr Mo O O O Mo O O O O Pr O", "tags": "01110010100100101010101110010100001011001011010001100111001001001101110112221122112222222111111122212222122211122111112121111222112112212122211111111111111111111111111111", "positions_angstrom": [[5.513, 0.102, 5.471], [9.679, 0.579, 9.712], [7.911, 6.892, 12.049], [6.106, 6.984, 10.29], [1.048, 9.253, 6.234], [4.401, 6.578, 8.359], [4.332, 3.349, 9.515], [0.268, 1.223, 5.429], [5.711, 1.053, 12.348], [9.171, 1.807, 7.416], [7.974, 6.078, 5.301], [3.854, 6.445, 13.705], [6.774, 4.021, 6.28], [9.333, 6.546, 8.043], [8.131, 0.292, 11.847], [2.059, 8.61, 8.548], [10.413, 6.385, 12.108], [5.366, 3.629, 8.361], [9.327, 6.58, 9.672], [2.837, 3.448, 8.921], [5.092, 7.701, 9.271], [8.251, 4.642, 6.08], [5.266, 6.603, 12.818], [6.945, 4.179, 12.372], [4.046, 5.594, 15.023], [6.03, 10.327, 8.485], [4.247, 4.987, 6.317], [6.334, 0.176, 9.996], [10.263, 1.562, 8.568], [2.48, 8.754, 10.116], [8.074, 7.434, 7.488], [4.642, 2.486, 6.062], [9.298, 1.867, 5.796], [9.106, 3.44, 5.358], [0.158, 0.464, 12.151], [2.879, 0.58, 5.97], [6.583, 10.458, 11.585], [1.478, 6.126, 11.646], [4.71, 0.629, 7.944], [7.489, 8.835, 5.374], [2.377, 1.245, 13.278], [4.408, 0.924, 6.354], [1.842, 7.485, 10.884], [1.718, 0.853, 11.899], [7.22, 0.104, 7.431], [10.397, 4.223, 16.31], [5.75, 8.758, 8.248], [9.016, 5.047, 7.469], [2.831, 7.26, 6.414], [1.789, 2.242, 11.022], [2.217, 10.152, 10.873], [1.318, 0.357, 6.35], [1.547, 7.996, 7.14], [1.531, 3.398, 9.96], [9.387, 3.376, 17.227], [2.566, 5.765, 12.816], [7.268, 7.373, 6.055], [4.265, 6.544, 6.737], [6.246, 8.955, 12.061], [5.257, 3.793, 6.749], [1.049, 0.831, 7.887], [6.33, 7.356, 11.854], [5.643, 7.14, 6.095], [7.098, 10.354, 5.819], [4.756, 3.147, 10.961], [4.076, 8.536, 10.196], [0.276, 7.023, 7.423], [9.532, 10.39, 11.176], [9.579, 8.764, 11.059], [0.209, 3.023, 9.131], [8.124, 0.929, 5.157], [9.297, 7.178, 11.184], [0.486, 10.0, 19.28], [0.429, 1.921, 24.412], [0.43, 7.176, 24.41], [5.682, 3.074, 24.833], [2.502, 9.777, 17.443], [1.462, 6.048, 17.619], [9.183, 8.326, 24.835], [9.18, 9.761, 23.306], [9.312, 8.854, 19.386], [9.248, 10.008, 21.143], [2.174, 8.324, 24.836], [7.429, 7.178, 24.415], [7.429, 0.672, 22.825], [3.929, 0.672, 22.823], [2.18, 4.51, 23.313], [5.68, 8.325, 24.843], [9.18, 5.884, 24.784], [3.194, 5.147, 18.704], [9.186, 2.048, 21.029], [2.21, 4.761, 21.153], [5.681, 8.649, 19.641], [2.287, 8.872, 19.511], [7.448, 0.885, 20.639], [0.735, 7.477, 18.878], [7.433, 3.398, 23.019], [3.93, 5.923, 22.828], [0.433, 5.915, 22.831], [3.949, 7.582, 19.114], [0.431, 3.389, 23.021], [3.929, 7.174, 24.414], [5.677, 0.634, 24.78], [2.178, 9.759, 23.305], [5.771, 1.993, 20.632], [0.429, 8.639, 23.012], [2.182, 5.882, 24.785], [5.681, 4.514, 23.309], [1.497, 4.082, 16.717], [4.096, 1.03, 20.763], [7.445, 9.705, 19.32], [5.679, 9.762, 23.311], [9.183, 4.512, 23.312], [7.242, 5.858, 20.562], [7.978, 1.808, 18.868], [0.482, 4.876, 19.171], [0.458, 0.94, 20.753], [10.255, 5.848, 16.515], [2.178, 3.071, 24.841], [4.097, 10.118, 19.259], [3.93, 3.397, 23.024], [2.22, 10.041, 21.156], [5.513, 4.848, 21.096], [3.907, 6.154, 20.718], [7.879, 7.7, 14.833], [9.178, 0.631, 24.779], [3.93, 8.646, 23.026], [0.429, 0.665, 22.827], [0.51, 2.319, 19.224], [3.455, 2.033, 18.776], [7.428, 5.924, 22.831], [8.915, 8.509, 17.374], [2.119, 3.472, 19.525], [9.18, 3.073, 24.838], [5.678, 5.883, 24.783], [5.693, 10.027, 21.222], [7.43, 1.928, 24.408], [0.386, 6.191, 20.739], [7.429, 8.646, 23.024], [2.178, 0.629, 24.777], [3.928, 1.924, 24.409], [9.187, 3.404, 19.46], [2.144, 7.332, 20.943], [2.637, 7.317, 16.59], [2.995, 1.909, 16.213], [9.124, 7.229, 20.513], [9.227, 4.77, 21.147], [1.165, 9.444, 15.044], [3.932, 10.124, 15.507], [6.865, 4.805, 16.012], [2.265, 3.23, 14.422], [3.68, 0.791, 17.372], [5.587, 7.358, 21.137], [3.314, 7.952, 14.004], [1.438, 4.847, 10.651], [2.296, 2.094, 21.02], [5.268, 6.039, 17.187], [5.96, 2.836, 12.948], [7.245, 2.428, 16.828], [2.679, 8.885, 15.533], [4.479, 3.404, 13.644], [7.678, 10.499, 15.774], [7.532, 4.489, 19.134], [7.611, 8.814, 16.194], [10.227, 3.903, 14.724], [6.962, 2.482, 14.338], [6.684, 6.97, 18.928], [5.993, 8.381, 16.839], [8.163, 5.305, 14.331], [5.408, 0.89, 17.228]]}, "structure_after_r2SCAN": {"cell_angstrom": [10.5, 10.5, 30.0], "elements": "O O O O O O Si O O O O Si O Si O O O O O O Si Si O O O Si O O Si Si O O Si O O O Si Si O O O Si O Si O Si O O O O O Si Si Si O O Si Si O Si O Si O Si O O O Si O O O Si O Hf Hf O O Hf O Hf Hf O O Hf O O Hf O O O O O Hf Hf Hf O O O O O O Hf O Hf O O O Hf O Hf O Hf Hf Hf O O Hf O O O O O O Hf O O O O O O O O Hf O O O Hf Hf O O Hf Hf O O O O O O O O Pr Mo O O O O Pr Mo Pr Mo O O O Mo O O O O Pr O", "tags": "01110010100100101010101110010100001011001011010001100111001001001101110112221122112222222111111122212222122211122111112121111222112112212122211111111111111111111111111111", "positions_angstrom": [[5.513, 0.102, 5.471], [9.685, 0.581, 9.703], [7.938, 6.849, 12.016], [6.147, 6.997, 10.256], [1.048, 9.253, 6.234], [4.401, 6.578, 8.359], [4.328, 3.391, 9.534], [0.268, 1.223, 5.429], [5.817, 1.061, 12.397], [9.171, 1.807, 7.416], [7.974, 6.078, 5.301], [3.828, 6.424, 13.507], [6.774, 4.021, 6.28], [9.333, 6.546, 8.043], [8.182, 0.302, 11.839], [2.059, 8.61, 8.548], [10.431, 6.389, 12.064], [5.366, 3.629, 8.361], [9.325, 6.568, 9.656], [2.837, 3.448, 8.921], [5.1, 7.7, 9.273], [8.251, 4.642, 6.08], [5.293, 6.539, 12.727], [7.18, 4.074, 12.389], [3.864, 5.544, 14.819], [6.03, 10.327, 8.485], [4.247, 4.987, 6.317], [6.352, 0.16, 10.0], [10.263, 1.562, 8.568], [2.497, 8.816, 10.1], [8.074, 7.434, 7.488], [4.642, 2.486, 6.062], [9.298, 1.867, 5.796], [9.106, 3.44, 5.358], [0.242, 0.414, 12.103], [2.879, 0.58, 5.97], [6.633, 10.451, 11.595], [1.463, 6.17, 11.518], [4.71, 0.629, 7.944], [7.489, 8.835, 5.374], [2.526, 1.255, 13.165], [4.408, 0.924, 6.354], [1.792, 7.605, 10.893], [1.77, 0.909, 11.842], [7.22, 0.104, 7.431], [10.548, 4.176, 15.966], [5.75, 8.758, 8.248], [9.016, 5.047, 7.469], [2.831, 7.26, 6.414], [1.702, 2.376, 11.069], [2.281, 10.277, 10.734], [1.318, 0.357, 6.35], [1.547, 7.996, 7.14], [1.507, 3.456, 9.916], [9.401, 3.488, 16.837], [2.614, 5.707, 12.572], [7.268, 7.373, 6.055], [4.265, 6.544, 6.737], [6.295, 8.939, 12.047], [5.257, 3.793, 6.749], [1.049, 0.831, 7.887], [6.373, 7.339, 11.833], [5.643, 7.14, 6.095], [7.098, 10.354, 5.819], [4.73, 3.245, 10.991], [4.078, 8.52, 10.2], [0.276, 7.023, 7.423], [9.571, 10.379, 11.169], [9.558, 8.758, 11.008], [0.204, 3.032, 9.08], [8.124, 0.929, 5.157], [9.303, 7.174, 11.165], [0.688, 10.061, 18.9], [0.63, 1.99, 24.026], [0.631, 7.245, 24.024], [5.883, 3.143, 24.447], [2.65, 9.877, 17.084], [1.56, 6.09, 17.237], [9.384, 8.394, 24.448], [9.381, 9.83, 22.92], [9.519, 8.911, 18.986], [9.457, 10.069, 20.748], [2.375, 8.392, 24.45], [7.63, 7.246, 24.029], [7.63, 0.741, 22.439], [4.13, 0.74, 22.437], [2.381, 4.579, 22.927], [5.881, 8.394, 24.456], [9.381, 5.952, 24.397], [3.346, 5.232, 18.242], [9.429, 2.127, 20.724], [2.42, 4.822, 20.744], [5.884, 8.708, 19.226], [2.463, 8.933, 19.131], [7.679, 0.913, 20.272], [0.89, 7.532, 18.492], [7.634, 3.467, 22.632], [4.13, 5.992, 22.442], [0.634, 5.983, 22.444], [4.129, 7.646, 18.764], [0.632, 3.458, 22.635], [4.13, 7.243, 24.028], [5.878, 0.703, 24.394], [2.379, 9.828, 22.919], [5.999, 2.032, 20.084], [0.63, 8.707, 22.626], [2.383, 5.95, 24.398], [5.882, 4.583, 22.923], [1.606, 4.03, 16.471], [4.315, 1.089, 20.367], [7.647, 9.731, 18.959], [5.88, 9.831, 22.925], [9.384, 4.581, 22.926], [7.415, 5.9, 20.176], [8.334, 1.783, 18.55], [0.654, 4.939, 18.803], [0.674, 0.998, 20.378], [10.405, 5.834, 16.073], [2.378, 3.14, 24.455], [4.277, 10.182, 18.852], [4.131, 3.466, 22.638], [2.432, 10.108, 20.766], [5.686, 4.898, 20.704], [4.104, 6.232, 20.368], [7.703, 7.525, 14.671], [9.379, 0.7, 24.392], [4.131, 8.714, 22.639], [0.63, 0.734, 22.441], [0.725, 2.374, 18.835], [3.72, 2.11, 18.398], [7.629, 5.993, 22.444], [9.066, 8.628, 16.977], [2.334, 3.527, 19.107], [9.381, 3.142, 24.452], [5.879, 5.952, 24.397], [5.879, 10.095, 20.822], [7.631, 1.997, 24.022], [0.565, 6.26, 20.371], [7.63, 8.714, 22.638], [2.379, 0.698, 24.391], [4.13, 1.993, 24.023], [9.445, 3.441, 19.154], [2.316, 7.402, 20.56], [2.745, 7.435, 16.293], [3.275, 2.023, 15.904], [9.295, 7.287, 20.103], [9.428, 4.847, 20.768], [1.241, 9.538, 14.729], [4.057, 10.194, 15.14], [6.763, 4.931, 15.885], [2.435, 3.336, 14.205], [3.923, 0.83, 16.996], [5.801, 7.419, 20.746], [3.336, 7.949, 13.728], [1.386, 4.974, 10.43], [2.512, 2.159, 20.613], [5.155, 6.29, 16.847], [6.231, 2.772, 13.099], [7.073, 2.869, 17.016], [2.758, 9.0, 15.221], [4.757, 3.39, 13.711], [7.676, 10.305, 15.156], [7.696, 4.418, 18.817], [7.625, 8.796, 15.923], [10.472, 3.859, 14.38], [7.213, 2.527, 14.517], [6.827, 6.934, 18.542], [6.012, 8.577, 16.743], [8.285, 5.26, 14.313], [5.651, 0.913, 16.865]]}, "notes_on_the_results": {"known_limit": "Where our DFT code holds a lanthanide's 4f shell in the core, it uses pslibrary's PAW files with an added f projector. That projector was set by agreement with VASP, so a repeat in VASP isn't wholly independent. "}, "run_times": ["melt and quench of 2 cells with the learned potential PET-MAD, 64 runs (170 atoms): 4,188 to 8,327 s each on 4 vCPUs (AMD EPYC).", "r²SCAN relaxation in our DFT code, 128 runs (170 atoms): 178 to 1,289 s each on 16 vCPUs (AMD EPYC, Intel Xeon).", "HSE06 single point in our DFT code, 4 runs (170 atoms): 519 to 1,327 s each on 16 vCPUs (AMD EPYC, Intel Xeon)."]}